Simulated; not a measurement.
{"formula": "KNaIn2Br6", "space_group": "R3", "property": "Bader charges", "method": {"name": "r²SCAN+rVV10, with Bader's analysis of the density", "program": "our DFT code", "known_error": "In our tests on over 100 crystals, our DFT code's and VASP's mean charges of an element differed by 0.01 e in the median, and by about 0.3 e at most, in perchlorates, where our DFT code's match a calculation with all the electrons."}, "notes": ["Sites are numbered by element in the order of the structure's list, and are given only where an element's atoms differ by 0.05 e or more.", "A Bader charge is not an oxidation state: in a salt it's usually smaller, and in an alloy it also counts how the atoms share the space.", "Our own script averages the atoms' charges, and gives any maximum of the density on a bond between two like atoms of a non-metal or metalloid to those atoms.", "The remaining notes are on the crystal's structure and ground state.", "The gap of a halide in r²SCAN+rVV10 is typically 25 to 35% too narrow, by our tests."], "structure": {"cell": {"a": 7.724, "c": 19.453}, "sites": [["K", "3a", 0, 0, 0], ["Na", "3a", 0, 0, 0.492], ["In", "3a", 0, 0, 0.198], ["In", "3a", 0, 0, 0.6923], ["Br", "9b", 0.0065, 0.7121, 0.7671], ["Br", "9b", 0.069, 0.3807, 0.2712]], "relaxed_in": "r²SCAN+rVV10", "starting_structure": "a calculated one from the Alexandria database"}, "values": {"mean_charges_e": {"K": 0.85, "Na": 0.89, "In": 1.14, "Br": -0.67}, "charges_of_unlike_sites_e": {"In1": 0.76, "In2": 1.52}, "mean_basin_volumes_Å3": {"K": 21.9, "Na": 10.5, "In": 22.6, "Br": 41.7}}, "ground_state": {"method": "r²SCAN+rVV10", "program": "our DFT code", "energy_above_hull_meV_per_atom": 62, "magnetic_order": "none"}, "notes_on_the_results": {"notes": ["The basins leave out 2% of the cell, where the density is under 0.001 electrons per bohr³."]}, "run_times": {"this_property": ["Our DFT code, r²SCAN+rVV10 single point with Bader charges (10 atoms, 5×5×5 k-mesh): 72 s on 4 vCPUs (Intel Xeon)."]}}